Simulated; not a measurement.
{"formula": "Sr3HfV2O9", "space_group": "C2", "property": "electric field gradients and quadrupole couplings", "method": {"name": "r²SCAN+U (U = 1 eV on V)", "program": "dft", "known_error": "In our tests on 74 crystals, none a known magnet or with a U, 83 quadrupole couplings lay typically 10% from the measured ones, but small ones can be far off, and in four salts with nearly degenerate d orbitals Fe's Mössbauer splittings were mostly 1.6 to 3 times too large."}, "notes": ["The gradients are for atoms at rest. Vzz is the tensor's principal value of largest size. A coupling is the size of eQVzz/h, for the isotope's tabulated quadrupole moment Q (Stone, IAEA, INDC(NDS)-0833, 2021). A site's number counts its element's sites in the structure's order.", "Spin–orbit coupling is left out, which can move the gradients at and beside Hf. In our tests it moved some heavy elements' by next to nothing, and Bi's in Bi₂Se₃ by over half.", "The gradients are those of the magnetic state, whose order, uneven filling of the orbitals or slight distortion can give a site a gradient or an asymmetry that the structure's symmetry forbids. Where it makes a site's atoms differ, the largest is given. An NQR line leaves out the hyperfine field of that order, which would split it.", "The remaining notes are on the crystal's structure and ground state.", "r²SCAN+U can choose the wrong magnetic order, or give one to a crystal that really has none.", "A U can give moments to a compound with one d electron that really has none, as it does the metal SrVO₃, and VO₂, whose ions really pair.", "With a U, an order of the d orbitals can distort a crystal far more than it really does."], "caution": "Some of these results are doubtful; see the notes after them.", "structure": {"cell": {"a": 9.714, "b": 5.549, "c": 6.838, "beta": 90.98}, "sites": [["Sr", "2a", 0, 0, 0], ["Sr", "4c", 0.1658, 0.5008, 0.3278], ["Hf", "2b", 0, 0.0014, 0.5], ["V", "4c", 0.1664, 0.5032, 0.8401], ["O", "2a", 0, 0.4882, 0], ["O", "4c", 0.0863, 0.7483, 0.6791], ["O", "4c", 0.0892, 0.2658, 0.6732], ["O", "4c", 0.1697, 0.0034, 0.3262], ["O", "4c", 0.2499, 0.718, 0.0044]], "relaxed_in": "r²SCAN+U (U = 1 eV on V)", "starting_structure": "a calculated one from the Alexandria database"}, "values": {"sites": {"Sr1": {"Vzz_1e21_V_per_m2": 0.76, "asymmetry": 0.09, "isotope": "87Sr", "quadrupole_coupling_size_MHz": 5.61, "highest_NQR_line_MHz": 0.934}, "Sr2": {"Vzz_1e21_V_per_m2": 1.75, "asymmetry": 0.9, "isotope": "87Sr", "quadrupole_coupling_size_MHz": 12.9, "highest_NQR_line_MHz": 2.0}, "Hf": {"Vzz_1e21_V_per_m2": -4.25, "asymmetry": 0.92, "isotope": "177Hf", "quadrupole_coupling_size_MHz": 346, "highest_NQR_line_MHz": 67.5}, "V": {"Vzz_1e21_V_per_m2": 3.12, "asymmetry": 0.92, "Vzz_axis": "towards a neighbouring O", "isotope": "51V", "quadrupole_coupling_size_MHz": 3.92, "highest_NQR_line_MHz": 0.764}, "O1": {"Vzz_1e21_V_per_m2": 4.77, "asymmetry": 0.13, "isotope": "17O", "quadrupole_coupling_size_MHz": 2.95, "highest_NQR_line_MHz": 0.882}, "O2": {"Vzz_1e21_V_per_m2": 2.5, "asymmetry": 0.88, "isotope": "17O", "quadrupole_coupling_size_MHz": 1.55, "highest_NQR_line_MHz": 0.417}, "O3": {"Vzz_1e21_V_per_m2": 1.27, "asymmetry": 0.41, "isotope": "17O", "quadrupole_coupling_size_MHz": 0.786, "highest_NQR_line_MHz": 0.229}, "O4": {"Vzz_1e21_V_per_m2": 2.24, "asymmetry": 0.39, "isotope": "17O", "quadrupole_coupling_size_MHz": 1.39, "highest_NQR_line_MHz": 0.404}, "O5": {"Vzz_1e21_V_per_m2": 2.41, "asymmetry": 0.4, "isotope": "17O", "quadrupole_coupling_size_MHz": 1.49, "highest_NQR_line_MHz": 0.435}}}, "ground_state": {"method": "r²SCAN+U", "program": "dft", "energy_above_hull_meV_per_atom": 19, "magnetic_order": "antiferromagnetic"}, "notes_on_the_results": {"notes": ["By Löwdin's projections, V's d orbitals hold 3.16 electrons, and dxy + dx²−y² − (dxz + dyz)/2 − dz² is +0.55, with z along the axis of Vzz. These counts move charge from anions to cations, so they compare only between sites with like neighbours, and to about 0.03 electron. A positive imbalance makes Vzz more positive, but uneven p orbitals, which aren't counted, often outweigh it.", "Where the asymmetry is near 1, Vzz's sign and axis say little.", "The remaining notes are on the crystal's structure and ground state.", "The crystal's relaxation began in space group P-3m1 with 15 atoms in the primitive cell, and didn't keep that symmetry.", "The electrons with a U may settle in several states, and this is the lowest that a search found in this cell."]}, "run_times": {"this_property": ["r²SCAN+U single point with electric field gradients (30 atoms, 120 k-points, spin-polarised): 2.0 min on 16 vCPUs (AMD EPYC).", "r²SCAN+U single point (30 atoms, 120 k-points, spin-polarised): 2.1 min on 16 vCPUs (AMD EPYC).", "Together these used 66 vCPU-minutes."]}}